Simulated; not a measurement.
{"material": "amorphous Hf₇₁Al₂₂Sc₇ oxynitride with 25% N", "family": "amorphous high-κ oxides", "design": {"base": "Hf", "second": "Al", "second_percent": 22, "third": "Sc", "third_percent": 7, "fourth": null, "fourth_percent": 0, "nitrogen": 25}, "nominal_atomic_percent": {"Al": 8.31, "Hf": 26.8, "N": 15.56, "O": 46.69, "Sc": 2.64}, "method": "One cell of this glass, which learned potentials quenched from the melt and DFT then relaxed. One cell's values scatter about the glass's. Springs kept the hot anions from pairing. So fast a quench leaves more disorder than a real glass has, and the composition may really crystallise or unmix. VASP then calculated the cells in r²SCAN+rVV10 at one k-point, without spin. A cell counts as relaxed if no force is over 0.15 eV/Å. A learned potential proposes how the ions follow a strain or a field, and directions in which it slides are pinned. That can leave one cell's modulus a fifth too high. The moduli are Voigt's averages, an upper bound. Neighbours are counted within 1.32 times the cation's usual distance to its three nearest anions, and their means are over the cations. The mean bond length averages each kind of bond's median. The formation energy is from the elements' crystals and molecules, whose runs had their own cutoff and k-meshes, with no correction. The electrons' responses are plain r²SCAN's. The spectrum is of independent electrons on a finer mesh, with the empty bands raised by HSE06's shift. Tauc's line is fitted where α is 30,000 to 200,000 per cm, and no gap is given where it ends well below the cells' lowest transitions. The index is at 633 nm, from ε∞ in a finite field, with that spectrum's dispersion.", "check_against_measurements": {"summary": "Against measurements on dense films and bulk glasses of oxides and oxynitrides, this method's mean error, and its root-mean-square error in a change, were: density 1% low and 5% (45 cases); Young's modulus 18% low and 21% (29 cases); index 1% high and 3% (34 cases); dielectric constant κ 3% low and 37% (76 cases); Tauc gap 13% low and 23% (31 cases, and 1 with no value). Over amorphous materials of all sorts, they were 1% high and 2% for 50 bond lengths, and 1% high and 13% for 53 coordination numbers. No formation energy or thermal conductivity was compared.", "properties": {"density": {"bar": "met", "least_change_taken_as_resolved": "12%"}, "Young's modulus": {"bar": "missed, with an error in a change of 21% (23% among films), against a bar of 11% and 64% for predicting no change", "least_change_taken_as_resolved": "26%"}, "refractive index": {"bar": "missed, with an error in a change of 4.1% among films, against a bar of 3.5% and 19% for predicting no change", "least_change_taken_as_resolved": "7%"}, "dielectric constant κ": {"bar": "missed, with an error in a change of 37% (45% among films), against a bar of 15% and 90% for predicting no change", "least_change_taken_as_resolved": "57%"}, "Tauc gap": {"bar": "missed, with an error in a change of 23%, against a bar of 9% and 39% for predicting no change", "least_change_taken_as_resolved": "26%"}, "mean bond length": {"bar": "missed, with an error in a change of 2.7% among films, against a bar of 2% and 22% for predicting no change", "least_change_taken_as_resolved": "4%"}, "mean coordination number": {"bar": "missed, with an error in a change of 13% (15% among films), against a bar of 10% and 69% for predicting no change", "least_change_taken_as_resolved": "17%"}}}, "atoms_in_the_cell": {"Al": 8, "Hf": 26, "N": 15, "O": 46, "Sc": 3}, "density_g_per_cm3": 8.545, "youngs_modulus_gpa": 190.929, "mean_coordination": 5.865, "mean_bond_length_angstrom": 2.087, "formation_energy_ev_per_atom": -3.115, "static_dielectric_constant": 23.715, "refractive_index": 2.24, "tauc_gap_ev": 3.945, "bulk_modulus_gpa": 154.957, "shear_modulus_gpa": 73.738, "electronic_dielectric_constant": 4.807, "hse06_gap_between_levels_at_gamma_ev": 4.013, "failures": [], "structure_from_the_learned_potential": {"cubic_cell_side_angstrom": 10.508, "positions_angstrom": {"Al": [[0.321, 3.846, 4.721], [3.862, 2.684, 2.096], [5.915, 6.48, 6.251], [9.926, 5.584, 8.62], [0.023, 2.921, 9.475], [7.93, 3.817, 9.399], [3.254, 3.686, 9.7], [4.309, 7.905, 9.133]], "Hf": [[5.639, 2.277, 7.367], [2.579, 5.784, 6.823], [4.194, 7.734, 4.429], [2.141, 2.022, 7.056], [5.915, 9.339, 6.996], [6.639, 0.203, 2.021], [7.927, 0.398, 9.684], [1.384, 7.249, 9.792], [1.138, 1.076, 3.866], [3.897, 6.247, 1.489], [7.029, 3.592, 4.149], [1.275, 4.256, 1.648], [8.014, 0.572, 5.078], [0.983, 10.436, 10.004], [0.907, 7.103, 4.172], [4.674, 0.612, 9.905], [9.42, 8.369, 7.42], [4.067, 0.484, 4.796], [2.569, 9.142, 1.933], [1.981, 9.139, 6.969], [9.659, 9.357, 2.386], [8.408, 4.38, 6.595], [7.353, 7.461, 3.653], [8.99, 5.7, 1.26], [3.83, 4.105, 4.607], [7.115, 7.889, 10.414]], "N": [[10.088, 3.673, 0.598], [0.528, 8.847, 8.648], [6.498, 0.655, 8.234], [5.827, 7.278, 7.955], [1.225, 5.329, 5.164], [8.51, 0.208, 1.225], [3.117, 1.895, 3.612], [2.718, 7.3, 2.887], [8.204, 7.643, 1.577], [6.228, 9.792, 0.252], [9.43, 3.858, 8.347], [6.221, 8.003, 5.26], [7.43, 5.295, 10.333], [4.328, 5.887, 5.496], [4.456, 2.432, 9.012]], "O": [[4.472, 9.56, 8.593], [2.933, 3.756, 6.397], [9.96, 1.202, 9.463], [8.164, 9.688, 6.514], [3.682, 5.089, 8.55], [5.461, 6.894, 2.825], [9.117, 4.125, 4.777], [2.889, 0.012, 0.315], [4.713, 4.523, 0.416], [7.512, 9.542, 3.449], [0.44, 2.971, 3.147], [5.457, 3.226, 5.414], [2.405, 7.591, 5.565], [0.554, 0.746, 1.663], [4.208, 9.643, 3.191], [7.525, 2.444, 10.419], [3.116, 4.567, 2.701], [2.046, 0.222, 5.526], [5.252, 7.029, 10.454], [7.791, 2.41, 5.972], [7.526, 1.877, 3.168], [1.036, 5.915, 8.195], [1.957, 0.373, 8.233], [1.653, 3.032, 8.823], [8.286, 8.939, 9.129], [0.685, 8.762, 0.83], [0.267, 8.556, 6.015], [5.335, 3.621, 2.955], [3.992, 1.383, 6.6], [9.983, 6.485, 10.107], [9.425, 7.756, 3.875], [6.031, 0.38, 5.317], [4.081, 9.248, 6.019], [6.763, 4.035, 7.945], [8.946, 6.36, 7.349], [0.677, 2.338, 5.63], [5.182, 1.629, 1.336], [9.647, 0.458, 3.892], [2.172, 5.552, 0.342], [7.099, 5.436, 5.392], [0.199, 5.811, 2.463], [2.657, 2.909, 0.777], [3.128, 7.927, 0.251], [7.7, 4.699, 2.524], [2.841, 7.581, 8.163], [1.132, 9.43, 3.35]], "Sc": [[6.375, 3.725, 1.163], [5.58, 5.407, 9.13], [9.453, 1.996, 1.806]]}}, "structure_relaxed_by_dft": {"cubic_cell_side_angstrom": 10.489, "positions_angstrom": {"Al": [[0.33, 3.827, 4.713], [3.861, 2.698, 2.086], [5.919, 6.471, 6.254], [9.899, 5.576, 8.6], [0.017, 2.919, 9.468], [7.902, 3.798, 9.369], [3.233, 3.686, 9.69], [4.295, 7.882, 9.132]], "Hf": [[5.63, 2.287, 7.337], [2.575, 5.777, 6.813], [4.19, 7.724, 4.434], [2.141, 2.023, 7.054], [5.904, 9.335, 6.999], [6.603, 0.189, 2.028], [7.909, 0.387, 9.663], [1.378, 7.238, 9.777], [1.13, 1.063, 3.869], [3.896, 6.24, 1.487], [7.011, 3.585, 4.145], [1.277, 4.242, 1.655], [7.999, 0.562, 5.054], [0.986, 10.434, 9.993], [0.91, 7.101, 4.16], [4.66, 0.622, 9.875], [9.408, 8.35, 7.403], [4.064, 0.494, 4.796], [2.557, 9.138, 1.93], [1.981, 9.124, 6.958], [9.627, 9.326, 2.361], [8.403, 4.375, 6.575], [7.334, 7.429, 3.656], [8.983, 5.687, 1.273], [3.798, 4.1, 4.595], [7.097, 7.853, 10.372]], "N": [[10.058, 3.665, 0.614], [0.532, 8.843, 8.622], [6.472, 0.66, 8.209], [5.828, 7.247, 7.972], [1.279, 5.3, 5.126], [8.502, 0.205, 1.231], [3.102, 1.914, 3.617], [2.719, 7.296, 2.881], [8.194, 7.637, 1.564], [6.231, 9.78, 0.231], [9.411, 3.847, 8.328], [6.228, 7.997, 5.274], [7.407, 5.266, 10.326], [4.337, 5.872, 5.49], [4.452, 2.454, 8.99]], "O": [[4.467, 9.531, 8.582], [2.935, 3.75, 6.405], [9.939, 1.201, 9.453], [8.178, 9.699, 6.51], [3.659, 5.094, 8.555], [5.453, 6.89, 2.82], [9.112, 4.125, 4.752], [2.898, 0.01, 0.319], [4.694, 4.5, 0.427], [7.491, 9.519, 3.453], [0.452, 2.958, 3.144], [5.42, 3.185, 5.381], [2.403, 7.57, 5.555], [0.577, 0.73, 1.652], [4.208, 9.64, 3.174], [7.491, 2.418, 10.38], [3.113, 4.569, 2.686], [2.044, 0.219, 5.518], [5.236, 7.0, 10.451], [7.764, 2.414, 5.941], [7.486, 1.865, 3.148], [1.018, 5.928, 8.155], [1.977, 0.375, 8.231], [1.644, 3.042, 8.818], [8.271, 8.917, 9.102], [0.684, 8.744, 0.817], [0.274, 8.518, 5.994], [5.321, 3.633, 2.946], [3.981, 1.374, 6.6], [9.954, 6.473, 10.087], [9.4, 7.721, 3.867], [6.023, 0.383, 5.313], [4.074, 9.234, 6.007], [6.751, 4.042, 7.915], [8.92, 6.346, 7.326], [0.663, 2.323, 5.633], [5.166, 1.624, 1.328], [9.62, 0.481, 3.848], [2.162, 5.538, 0.332], [7.082, 5.422, 5.377], [0.214, 5.817, 2.452], [2.644, 2.898, 0.776], [3.125, 7.919, 0.251], [7.684, 4.7, 2.525], [2.84, 7.568, 8.148], [1.115, 9.393, 3.349]], "Sc": [[6.378, 3.723, 1.158], [5.558, 5.379, 9.111], [9.437, 1.974, 1.828]]}}, "run_times": ["melt and quench on the learned potential PET-MAD-S 1.6 (with VASP's single points, to correct its pressure), 6 runs (98 to 103 atoms): 4,948 to 5,575 s each on 4 vCPUs (Intel Xeon).", "r²SCAN+rVV10 relaxation in VASP, 6 runs (98 to 103 atoms): 362 to 1,461 s each on 16 vCPUs (AMD EPYC, Intel Xeon).", "r²SCAN response to a field in VASP, 4 runs (98 to 103 atoms): 1,671 to 4,203 s each on 16 vCPUs (AMD EPYC).", "r²SCAN+rVV10 force constants in VASP, 4 runs (98 to 103 atoms): 731 to 969 s each on 16 vCPUs (AMD EPYC).", "r²SCAN+rVV10 elastic constants in VASP, 6 runs (98 to 103 atoms): 872 to 1,999 s each on 16 vCPUs (AMD EPYC).", "HSE06 levels in VASP, 4 runs (98 to 103 atoms): 245 to 318 s each on 16 vCPUs (AMD EPYC).", "r²SCAN optical spectrum in VASP, 4 runs (98 to 103 atoms): 782 to 1,816 s each on 16 vCPUs (AMD EPYC)."]}